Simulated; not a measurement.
{"property": "core-level binding energies and their shifts (XPS)", "surface": "bare MgO(100)", "species": "SiMe2(NMe2)2 (bis(dimethylamino)dimethylsilane), adsorbed whole. 2 of its N are each bonded to 1 Mg of the surface.", "structure_from": "r²SCAN+rVV10 in our DFT code relaxed it, after a search with a learned potential. It's the lowest structure found in which the adsorbate stays whole, and its reactions, which may lead lower, weren't searched for. In that functional it lies at -0.97 eV from the clean slab and the free adsorbate.", "series": ["Core levels after adsorption of SiMe2(NMe2)2 on bare oxides, changing the oxide"], "slab": "The slab was cut from the bulk crystal, with 3 planes, of which the lowest is held. Its back is bare and relaxed. Here its cell has 48 Mg, 48 O, Si, 6 C, 18 H and 2 N in all, on 1.41 nm², which makes 0.71 of the added species per nm².", "definition": "A binding energy is the energy that takes one electron out of that atom's core shell, with the other electrons relaxed and the nuclei held, as in the main line of an X-ray photoelectron spectrum (XPS). It counts from the clean face's vacuum level, with the substrate's own lines held where they are on the clean face, as spectra are aligned in practice. A measured spectrum counts from the sample's Fermi level, and so lies several eV lower, so it's the distances between the lines here, the substrate's included, that compare with one. A shift is this line less the other, so that a positive one is a higher binding energy. Its initial-state part is the change in the depth of the shell's Kohn–Sham level without a hole, and its final-state part is the rest, which is negative where the hole is better screened. Satellites, multiplets and vibrations are left out.", "method": "Plane-wave PAW DFT in VASP 6.6.1, in r²SCAN, HSE06 and PBEsol, all on that one structure, with a cutoff of 450 eV, real-space projectors, Gaussian smearing of 0.05 eV, the Γ point, and the Coulomb kernel cut off across the vacuum. The PAW files are Mg_GW, O, Si_GW, C, H and N_GW. Each energy is the difference of two self-consistent total energies, with and without the hole (ΔSCF). The hole is spherical and has no spin, and the rest of the core is frozen. The runs have no spin. The electron leaves the slab. Our own classical correction turns the thin slab, with a hole in every cell, into a thick solid with one hole. It treats the hole as a charge in a layered dielectric (after Komsa and Pasquarello, Phys. Rev. Lett. 110, 095505, 2013), whose permittivity is the slab's own answer to a field in r²SCAN. With a hole the bands' fillings are held, with few or no empty bands, so VASP's warnings of too few bands and of their order are expected. The energy is minimised until a step gains under 3 meV, or for at most 16 steps (twice, if those still gain over 30), in PBEsol from the ground state's orbitals, and then in each other functional from the last one's. That aims at the state which grows out of the ground state, though where the hole pulls an empty level down, electrons can drift into it. Charges are Bader's, from critic2, and count the hole's own. They're only a rough guide to a shift, since a hole makes its atom's basin swell, and the border between two atoms of one element moves easily. So a species' gain of Bader electrons overstates what the hole draws from the slab, most of all where its atom is bonded to the surface. A bond here is a distance within about 0.4 Å of the sum of two covalent radii.", "scale": "The calculation gives only differences, so each functional is made to match one measured line of each element, which no shift depends on: Si 2p3/2 at 107.1 eV in SiH4 gas (our estimate from the 107.3 eV that Ozaki et al., 2016 give for Si 2p, which we take for the doublet's centre); N 1s at 405.52 eV in NH3 gas (as given by Jana and Herbert, 2023); C 1s at 290.84 eV in CH4 gas (as given by Wang and Chong, 2025); Mg 2p3/2 at 49.5 eV from the Fermi level in magnesium (as given by the X-Ray Data Booklet), with HSE06 made to match r²SCAN on MgCp2 gas instead; O 1s at 539.9 eV in H2O gas (as given by Ozaki et al., 2016). ", "known_errors": "Our lab check was on OH, water and small molecules on oxides, half of them on TiO₂. r²SCAN missed 14 measured shifts between two lines of one element in one sample by 0.30 eV on average, or 11% of their mean size (HSE06 by 0.31 eV and PBEsol by 0.29 eV), and by 1.1 at most, and had the right sign in 14 of the 14 of 0.2 eV or more. It missed 4 distances between lines of unlike elements by 0.34 eV on average, or 0.16% (HSE06 by 0.26 eV and PBEsol by 0.53 eV), and by 0.5 at most. That met our own marks. It had no case like this one, with such a species on this sort of substrate, so these values' errors may be larger. The scale of Mg is set in a metallic crystal, and carries over to other materials less well. On such scales r²SCAN's binding energies of gases were off from measurements by -0.1 to +0.1 eV for Sn, -1.2 to -0.3 eV for Ti, -1.1 to -0.3 eV for Cr, +0.3 to +0.4 eV for Fe and +0.2 to +0.9 eV for Co (at most 0.3%), and no other element was tested. A distance between such a line and another element's has that error too, and shifts between like compounds should be surer. On the molecules by which we chose the PAW files, r²SCAN's shifts differed on average from those of all-electron PySCF, whose whole core relaxes, by 0.18 eV for Si (7%; 6 molecules; 0.11 eV in the final-state part alone), 0.04 eV for N (1%; 8 molecules; 0.02 eV in the final-state part alone), 0.05 eV for C (1%; 10 molecules; 0.03 eV in the final-state part alone), 0.29 eV for Mg (12%; 4 molecules; 0.07 eV in the final-state part alone) and 0.03 eV for O (2%; 8 molecules; 0.05 eV in the final-state part alone). In tests on a few insulators and semiconductors, a line moved by 0.03 eV on average and 0.16 at most with the holes twice as far apart, at the same coverage (21 holes, in PBEsol); by 0.03 eV on average and 0.10 at most with a thicker slab (9 holes, in PBEsol); by 0.01 eV on average and 0.08 at most with a finer k-mesh (15 holes, in PBEsol); by 0.03 eV on average and 0.13 at most with a cutoff of 600 eV and exact projectors (9 holes, in r²SCAN). Between our thin slabs of one compound, the distance of the substrate's own lines from each other varies by up to about 0.4 eV (0.7 in SrTiO₃). No shift of a surface species from a free molecule was checked against measurements, and such a one also has the error of the face's vacuum level. The lines are for this coverage, and include the field of the species in the other cells. In three PBEsol tests outside metals, a quarter of the coverage moved a line by 0.14 to 0.37 eV, or 14 to 27% of the species' change to the vacuum level. A line also depends on its structure: bonds 0.02 Å shorter moved one molecule's Hf 4f by 0.22 eV.", "substrate": {"about": "Its own lines are of a hole on one atom near the clean slab's middle, which is only 2 Å under its outermost atoms, moved by their initial-state shifts to the mean of that element's atoms there.", "binding_energy_eV": {"Mg 2p3/2": {"r²SCAN": 53.14, "HSE06": 53.14, "PBEsol": 53.01}, "O 1s": {"r²SCAN": 533.87, "HSE06": 533.69, "PBEsol": 534.04}}, "electronic_permittivity_in_the_slab's_middle_in_r²SCAN": 3.2, "change_of_the_vacuum_level_from_the_clean_face's_in_r²SCAN_eV": -0.65}, "lines": [{"line": "Si 2p3/2", "atom": "Si1", "which_is": "Si in SiMe2(NMe2)2, bonded to 2 N and 2 C", "atoms_like_it_with_itself": 1, "bond_lengths_ang": {"N": [1.78, 1.78], "C": [1.86, 1.88]}, "height_over_the_clean_face's_outermost_heavy_atom_ang": 3.3, "binding_energy_eV": {"r²SCAN": 106.26, "HSE06": 106.28, "PBEsol": 106.18}, "shifts": [{"from": "free SiMe2(NMe2)2's Si bonded to 2 N and 2 C", "eV": {"r²SCAN": 0.32, "HSE06": 0.3, "PBEsol": 0.27}, "initial-state_part_in_r²SCAN_eV": 1.16, "final-state_part_in_r²SCAN_eV": -0.84}], "in_r²SCAN": {"bader_charge_without_and_with_the_hole_e": [2.92, 2.33], "species'_gain_of_bader_electrons_with_the_hole": 0.1, "correction_for_the_hole's_images_already_included_eV": 2.37}}, {"line": "N 1s", "atom": "N2", "which_is": "N in SiMe2(NMe2)2, bonded to 2 C and Si, and to Mg of the surface", "atoms_like_it_with_itself": 2, "bond_lengths_ang": {"C": [1.48, 1.48], "Si": [1.78], "surface Mg": [2.47]}, "height_over_the_clean_face's_outermost_heavy_atom_ang": 2.6, "binding_energy_eV": {"r²SCAN": 403.98, "HSE06": 404.03, "PBEsol": 404.07}, "shifts": [{"from": "free SiMe2(NMe2)2's N bonded to 2 C and Si", "eV": {"r²SCAN": 0.33, "HSE06": 0.35, "PBEsol": 0.26}, "initial-state_part_in_r²SCAN_eV": 1.27, "final-state_part_in_r²SCAN_eV": -0.94}], "in_r²SCAN": {"bader_charge_without_and_with_the_hole_e": [-1.51, -1.32], "species'_gain_of_bader_electrons_with_the_hole": 0.1, "correction_for_the_hole's_images_already_included_eV": 2.31}}, {"line": "C 1s", "atom": "C3", "which_is": "C in SiMe2(NMe2)2, bonded to 3 H and N", "atoms_like_it_with_itself": 4, "bond_lengths_ang": {"H": [1.09, 1.09, 1.1], "N": [1.48]}, "height_over_the_clean_face's_outermost_heavy_atom_ang": 2.9, "binding_energy_eV": {"r²SCAN": 290.67, "HSE06": 290.69, "PBEsol": 290.59}, "shifts": [{"from": "free SiMe2(NMe2)2's C bonded to 3 H and N", "eV": {"r²SCAN": -0.36, "HSE06": -0.35, "PBEsol": -0.42}, "initial-state_part_in_r²SCAN_eV": 0.69, "final-state_part_in_r²SCAN_eV": -1.05}], "in_r²SCAN": {"bader_charge_without_and_with_the_hole_e": [0.35, -0.79], "species'_gain_of_bader_electrons_with_the_hole": 0.11, "range_of_the_like_atoms'_initial-state_shifts_from_this_one_eV": [0.0, 0.13], "correction_for_the_hole's_images_already_included_eV": 2.3}}, {"line": "C 1s", "atom": "C4", "which_is": "C in SiMe2(NMe2)2, bonded to 3 H and Si", "atoms_like_it_with_itself": 2, "bond_lengths_ang": {"H": [1.09, 1.09, 1.09], "Si": [1.86]}, "height_over_the_clean_face's_outermost_heavy_atom_ang": 3.3, "binding_energy_eV": {"r²SCAN": 289.49, "HSE06": 289.51, "PBEsol": 289.48}, "shifts": [{"from": "free SiMe2(NMe2)2's C bonded to 3 H and Si", "eV": {"r²SCAN": -0.09, "HSE06": -0.09, "PBEsol": -0.15}, "initial-state_part_in_r²SCAN_eV": 0.8, "final-state_part_in_r²SCAN_eV": -0.89}], "in_r²SCAN": {"bader_charge_without_and_with_the_hole_e": [-0.78, -1.41], "species'_gain_of_bader_electrons_with_the_hole": 0.1, "correction_for_the_hole's_images_already_included_eV": 2.34}}, {"line": "Mg 2p3/2", "atom": "Mg5", "which_is": "surface Mg bonded to 5 O, and to N of the species", "atoms_like_it_with_itself": 2, "bond_lengths_ang": {"O": [2.12, 2.12, 2.12, 2.13, 2.21], "species N": [2.45]}, "height_over_the_clean_face's_outermost_heavy_atom_ang": 0.1, "binding_energy_eV": {"r²SCAN": 53.63, "HSE06": 53.69, "PBEsol": 53.49}, "shifts": [{"from": "the substrate's own line", "eV": {"r²SCAN": 0.49, "HSE06": 0.55, "PBEsol": 0.48}, "initial-state_part_in_r²SCAN_eV": 0.37, "final-state_part_in_r²SCAN_eV": 0.12}], "in_r²SCAN": {"bader_charge_without_and_with_the_hole_e": [1.68, 2.26], "correction_for_the_hole's_images_already_included_eV": 2.03}}], "agreement_of_the_functionals": {"shifts_whose_sign_they_agree_on": 4, "shifts_whose_sign_they_disagree_on": 0, "other_shifts_within_0.1_eV_of_zero_in_one_or_more": 1, "their_mean_span": "0.07 eV, or 21% of the shifts' mean size"}, "clean_face's_top_atoms'_binding_energies_in_r²SCAN_eV": ["Mg bonded to 5 O, 0.0 Å deep: 53.87"], "structure": {"about": "In Å, with z along the outward normal. The atoms with lines are numbered, and the rest of the species and the slab's nearest atoms follow.", "cell_ang": [[11.866, 0.0, 0.0], [0.0, 11.866, 0.0], [0.0, 0.0, 20.0]], "atoms": ["Si1 0.00 0.00 0.00", "N2 0.60 1.50 -0.74", "C3 2.09 -1.69 -0.46", "C4 -1.86 -0.04 -0.04", "Mg5 0.50 -1.45 -3.21", "C 0.51 0.00 1.81", "H 0.09 0.86 2.32", "H 0.14 -0.89 2.31", "H 1.59 0.03 1.95", "H -2.23 -0.95 0.46", "H -2.27 -0.02 -1.05", "H -2.27 0.80 0.52", "N 0.67 -1.46 -0.76", "C -0.07 -2.66 -0.34", "H 2.69 -0.85 -0.82", "H 2.28 -1.83 0.61", "H 2.41 -2.58 -1.00", "H 0.40 -3.54 -0.78", "H -1.10 -2.63 -0.69", "H -0.06 -2.80 0.76", "C 1.99 1.83 -0.40", "C -0.23 2.65 -0.33", "H 2.66 1.02 -0.71", "H 2.13 2.00 0.67", "H 2.28 2.73 -0.95", "H -1.25 2.55 -0.70", "H 0.19 3.56 -0.76", "H -0.24 2.78 0.77", "O 2.01 0.03 -3.31", "O 1.99 -2.96 -3.32", "O -1.01 0.03 -3.30", "O -1.00 -2.95 -3.32", "O 0.50 -1.46 -5.42", "O 1.99 3.01 -3.32", "Mg 0.50 1.50 -3.21", "O -1.00 3.00 -3.32", "Mg 3.47 -1.46 -3.38", "Mg 0.49 -4.43 -3.38", "Mg -2.47 -1.46 -3.38", "Mg 0.49 4.48 -3.38", "Mg -2.47 1.51 -3.38", "Mg 3.47 1.51 -3.38", "O -3.95 0.03 -3.31", "Mg 1.96 0.03 -5.41", "Mg -0.96 0.03 -5.41", "Mg 1.97 -2.93 -5.43", "Mg -0.98 -2.93 -5.43", "Mg 3.46 -4.43 -3.37", "Mg 3.46 4.48 -3.37", "O 4.95 -2.94 -3.31", "O 4.95 0.03 -3.31", "Mg -2.47 -4.42 -3.37"]}, "run_times": ["the ground state of a slab in VASP, in PBEsol and then r²SCAN and then HSE06, with its answer to a field (123 atoms): 620 s on 16 vCPUs (AMD EPYC).", "a core hole of a slab in VASP, in PBEsol and then r²SCAN and then HSE06, 5 runs (123 atoms): 325 to 428 s each on 16 vCPUs (AMD EPYC, Intel Xeon)."]}